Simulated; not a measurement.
{"property": "adsorption energy", "adsorbate": "BCl3", "adsorbate_name": "boron trichloride", "adsorbate_formula": "BCl3", "surface": "bare Nb(110)", "series": ["Adsorption of BCl3 on the close-packed faces of bare metals, changing the metal"], "definition": "The energy of the slab with one adsorbate, less those of the relaxed clean slab and the free adsorbate, so that a negative one means binding. It has no zero-point, thermal or spin–orbit term.", "method": "Plane-wave PAW DFT, with a dipole correction and Gaussian smearing of 0.2 eV, extrapolated to none. r²SCAN+rVV10 relaxed the slabs at a cutoff of 570 eV with a Γ-centred 3×3 mesh. rev-vdW-DF2 and vdW-DF2 each relaxed the lowest structure and its references again, with no search of its own (so a looser form may be lower in it) and with the slab scaled to its own lattice, at 510 eV (570 for vdW-DF2). The free adsorbate is in a box, at Γ with 0.01 eV of smearing. The DFT code's cutoffs are the middle of a smooth edge, and its single points have its search for lower electronic states. The slab's runs have no spin.", "slab": "The slab was cut from the bulk crystal, with 4 atomic layers. The lowest 2 are held at the bulk's places. Its cell has 64 Nb, and one adsorbate on one side, which is 0.81 per nm².", "search": "The learned potential PET-MAD with D3 and another learned potential proposed poses from 208 starts and 48 further moves. DFT took a few steps in 13 trials, and went on to relax 4. The search was for the whole molecule, and didn't look for its reactions, whose products may lie much lower. Starts were put in contact, so a barrier may lie between the gas and a structure here.", "known_errors": "Against 16 measured energies of NH₃ and small organic molecules on Cu, Ag, Au and Pt, r²SCAN+rVV10 failed our check. It missed them by 0.22 eV on average (31% of their mean), always binding too strongly, and changes between like cases by 0.22 eV (42%). The other methods' errors in the energies were 11% in rev-vdW-DF2, 34% in vdW-DF2 and 55% in RPBE (4 cases). None of those adsorbates had B or Cl. Against the RPA on its own structures, on Cu, Ru, Mo and TiN, r²SCAN+rVV10 bound molecules more strongly by 0.42 eV on average (44%, in 38 cases), and atoms and radicals by 0.45 eV (12%, in 17). rev-vdW-DF2 did so by 21% and 13%. In 70 random cases, two searches that were at least as thorough as this one differed by over 0.05 eV in five (by up to 1.2 eV, or about 50%), and in a sixth only one of them found a minimum with the molecule whole. So a lower structure is missed in a few per cent or more. In 25 cases, 1.3 to 2 times the area moved the energy by 0.02 eV on average (1%), and 0.19 at most. On ten metallic faces two more held layers moved CO's and O's energies by 0.06 eV on average (2%), and by 0.13 at most.", "adsorption_energy_eV": {"r²SCAN+rVV10": -2.54, "rev-vdW-DF2": -2.26, "vdW-DF2": -1.48}, "agreement": "The 3 functionals agree on the sign. They span 1.06 eV, or 42% of r²SCAN+rVV10's value.", "lower_product_from_another_start": {"about": "So in r²SCAN+rVV10 the whole adsorbate is at best metastable. The barrier to this wasn't calculated and may be high, and other products may lie lower.", "binding": "It is split into BCl (bonded to the surface's Nb) and 2 × Cl (bonded to the surface's Nb). Within the adsorbate 2 B–Cl bonds opened.", "energy_from_the_same_zero_eV": {"r²SCAN+rVV10": -5.35, "rev-vdW-DF2": -4.72, "vdW-DF2": -4.03}}, "log10_of_the_desorption_rate_per_s": {"about": "Only an estimate, which takes the binding energy for the barrier. Its prefactor of 1e16 per second is assumed, and could be off by two or three powers of ten. Each 0.1 eV of error in the energy is about another, and r²SCAN+rVV10 mostly binds too strongly, so the true rate is probably higher, and may lie outside the range. A reaction may come first.", "150 °C": {"r²SCAN+rVV10": -14, "range_over_the_functionals": [-14, -2]}, "300 °C": {"r²SCAN+rVV10": -6, "range_over_the_functionals": [-6, 3]}}, "in_r²SCAN+rVV10": {"geometry": {"about": "A bond here is a distance within 0.4 Å of the sum of two covalent radii, or 0.3 Å with H.", "binding": "3 of its Cl are each bonded to 1 Nb of the surface; its B is bonded to 3 Nb of the surface.", "bonds_to_the_surface": {"adsorbate Cl (which had bonds to 1 B) to surface Nb": {"ang": [2.56, 2.56, 2.58], "bond_index_ICOBI": [0.32, 0.32, 0.3]}, "adsorbate B (which had bonds to 3 Cl) to surface Nb": {"ang": [2.47, 2.6, 2.6], "bond_index_ICOBI": [0.35, 0.28, 0.27]}}, "height_of_its_lowest_B_over_the_outermost_Nb_ang": 2.04, "its_most_changed_bonds_free_and_adsorbed_ang": {"B–Cl": [[1.739, 1.901], [1.739, 1.891], [1.739, 1.891]]}, "angles_free_and_adsorbed_deg": {"at its bonded B": [[120.0, 120.0, 120.0], [108.0, 108.1, 108.2]]}, "largest_move_in_the_slab_but_for_H_ang": {"Nb": 0.2}, "shortest_distance_to_its_periodic_images_ang": 8.36}, "parts_of_the_energy_eV": {"straining_the_slab": 0.32, "straining_the_adsorbate": 2.03, "joining_the_two_in_those_shapes": -4.89}, "rVV10's_term_within_the_whole_eV": -0.43, "bader_charges_e": {"net_on_the_adsorbate's_atoms": -1.15, "at_its_closest_bonds_before_and_after": {"adsorbate Cl (which had bonds to 1 B)": [-0.71, -0.7], "adsorbate B (which had bonds to 3 Cl)": [2.12, 0.96], "surface Nb": [-0.11, 0.29]}}, "dipole_of_the_free_adsorbate_debye": 0.0, "work_function_clean_and_covered_eV": [4.67, 4.38], "d_band_centre_of_the_clean_site_from_the_fermi_level_eV": {"Nb": 0.98}, "vibrations": {"about": "Harmonic and unscaled. The slab is fixed but for atoms bonded to the adsorbate (unless 6.5 or more times as heavy as their partner), so some modes are partly the slab's. The zero-point change is with all of it fixed. The adsorbed list has only modes with over 12% of their kinetic energy on the adsorbate. Modes against the surface are rough, and those under 100 cm⁻¹ aren't listed.", "free_per_cm": [956, 953, 471, 455, 254, 254], "adsorbed_per_cm": [564, 562, 505, 317, 235, 208, 205, 202, 197, 169, 147], "change_of_zero_point_energy_on_adsorption_eV": -0.01}, "other_relaxed_structures": [{"binding": "1 of its Cl is bonded to 2 Nb of the surface; 2 of its Cl are each bonded to 1 Nb of the surface; its B is bonded to 3 Nb of the surface.", "closest_bonds": ["adsorbate Cl (which had bonds to 1 B) to surface Nb, 2.58 Å", "adsorbate Cl (which had bonds to 1 B) to surface Nb, 2.60 Å"], "energy_from_the_same_zero_eV": -2.51}], "structure": {"about": "In Å, from the slab's nearest atom, with z along the outward normal.", "cell_ang": [[11.411, 0.0, 0.0], [-3.804, 10.758, 0.0], [0.0, 0.0, 28.0]], "adsorbate": ["B 1.25 -0.88 1.93", "Cl -0.21 0.15 2.57", "Cl 1.09 -2.64 2.63", "Cl 2.85 -0.13 2.63"], "nearest_atoms_of_the_slab": ["Nb 0.00 0.00 0.00", "Nb 0.92 -2.68 0.07", "Nb 2.83 0.02 0.07", "Nb 3.85 -2.73 -0.12", "Nb -2.96 0.06 -0.11", "Nb -1.04 2.77 -0.11", "Nb 1.92 -5.42 -0.15", "Nb 5.75 0.00 -0.15", "Nb 1.91 2.67 -0.18", "Nb -1.88 -2.69 -0.18"]}}, "as_the_other_functionals_relaxed_it": {"rev-vdW-DF2": {"lattice_longer_by_percent": 0.0, "bond_from_its_Cl_to_Nb_ang": 2.57}, "vdW-DF2": {"lattice_longer_by_percent": 2.6, "bond_from_its_Cl_to_Nb_ang": 2.66}}, "orbital_levels_from_the_vacuum_eV": {"about": "An empty level within 1.2 eV of the vacuum is left out.", "r²SCAN+rVV10": {"free_adsorbate": {"highest_filled": -8.0, "lowest_empty": -2.4}}}, "runs_below": "They are those on the slab with its adsorbate, and any that ran out of memory. The references' had like inputs, and are left out with their warnings. The first steps were stopped after six on purpose, which the DFT code can call a failure.", "run_times": ["relaxations with a learned potential, and not DFT (68 atoms): 6 s on one shared H100.", "search for poses with the learned potential PET-MAD-S 1.6.0 and D3 (68 atoms): 501 s on 16 vCPUs (AMD EPYC).", "r²SCAN+rVV10 first steps from several poses in the DFT code, 4 runs (68 atoms): 899 to 5,105 s each on 8 vCPUs (AMD EPYC, Intel Xeon).", "r²SCAN+rVV10 relaxation (68 atoms): 2,598 s on 8 vCPUs (Intel Xeon).", "r²SCAN+rVV10 forces at displaced structures, for vibrations, in the DFT code (68 atoms): 5,144 s on 8 vCPUs (AMD EPYC).", "r²SCAN+rVV10 single point, 3 runs (68 atoms): 338 to 838 s each on 16 vCPUs (AMD EPYC, Intel Xeon).", "rev-vdW-DF2 relaxation, 2 runs (68 atoms): 944 to 1,202 s each on 8 vCPUs (Intel Xeon).", "rev-vdW-DF2 single point, 2 runs (68 atoms): 100 to 123 s each on 16 vCPUs (Intel Xeon).", "vdW-DF2 relaxation (68 atoms): 672 s on 8 vCPUs (Intel Xeon).", "vdW-DF2 single point, 2 runs (68 atoms): 137 to 298 s each on 16 vCPUs (Intel Xeon).", "run in the DFT code that needed more memory: 1,549 s on 8 vCPUs (Intel Xeon).", "vdW-DF2 relaxation (68 atoms): 526 s on 16 vCPUs (Intel Xeon)."]}